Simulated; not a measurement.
{"formula": "Tl2CdGeBr6", "space_group": "R3", "property": "refractive index and optical absorption", "method": {"name": "r²SCAN+rVV10 by independent particles, moved to HSE06's gap, without excitons, local fields, phonons or spin–orbit coupling", "program": "dft", "known_error": "In our tests on 54 crystals with direct gaps over 1.2 eV, it missed the refractive index measured below the gap by 3% on average, while Abbe numbers were about a quarter too high, and absorption near the edge was often only half the measured."}, "notes": ["The onsets share the error of HSE06's gap. In our tests on 150 semiconductors to which it gave 1 to 4 eV, HSE06 missed the measured gap by 0.3 eV on average, and was up to about 1 eV too narrow in ionic ones.", "In our tests on five halides of Tl or Pb, HSE06's gap with the coupling was 0.4 to 1.0 eV narrower than the measured one.", "Coordinates of k are in the reciprocal axes of the conventional cell.", "The remaining notes are on the crystal's structure and ground state.", "Without spin–orbit coupling, the gap in r²SCAN+rVV10 of a halide of Tl or Pb is typically about 10% too narrow."], "caution": "Some of these results are doubtful; see the notes after them.", "structure": {"cell": {"a": 7.702, "c": 18.269}, "sites": [["Tl", "3a", 0, 0, 0], ["Tl", "3a", 0, 0, 0.4978], ["Cd", "3a", 0, 0, 0.7359], ["Ge", "3a", 0, 0, 0.236], ["Br", "9b", 0.0938, 0.3364, 0.8156], ["Br", "9b", 0.095, 0.7573, 0.3157]], "relaxed_in": "r²SCAN+rVV10", "starting_structure": "a calculated one from the Alexandria database"}, "values": {"refractive_index_at_long_wavelengths": 2.27, "electronic_permittivity": 5.16, "refractive_index_at_589_nm": 2.43, "refractive_index_at_589_nm_by_polarisation": {"across c": 2.45, "along c": 2.4}, "birefringence_at_long_wavelengths": 0.05, "birefringence_at_589_nm": 0.056, "abbe_number": null, "onset_of_direct_absorption_at_1_per_μm_eV": 3.0, "onset_above_band_gap_eV": 0.62, "onset_of_direct_absorption_at_10_per_μm_eV": 3.04, "direct_absorption_at_589_nm_per_μm": 0, "efficiency_of_an_ideal_solar_cell_0.5_μm_thick_by_direct_absorption_percent": 3.5}, "ground_state": {"method": "r²SCAN+rVV10", "program": "dft", "energy_above_hull_meV_per_atom": 53, "magnetic_order": "none"}, "notes_on_the_results": {"notes": ["Every transition is moved up by 0.48 eV, which makes the least direct gap 3.00 eV, as in HSE06. The band gap in HSE06 is 2.38 eV, and without phonons nothing is absorbed between the two.", "The transition across r²SCAN+rVV10's least direct gap, at a point near k = (0.55, −0.07, 0.38), is allowed: its Kane energy 2|p|²/m is 2.00 eV, as a mean over polarisations (2.7 across c and 0.64 along c).", "Up to 10 eV, the mean ε₂, smoothed by 0.1 eV, has peaks of 3.9 at 3.3 eV and 8.0 at 5.7 eV.", "The mean index rises by 0.1697 from 656 to 486 nm, for an Abbe number of 8.5, which doesn't count, since with phonons the crystal would absorb some of that light across its indirect gap.", "Sunlight (AM1.5G) offers 7.8 mA/cm² above the band gap of 2.38 eV, of which a film 500 nm thick on a mirror, with no reflection at its front, absorbs 1.8 by direct transitions. With only the radiative loss of a perfect absorber with that gap, a film's efficiency would be 3.5%. With so indirect a gap a real film also absorbs with a phonon's help, as silicon does, and could be far more efficient."]}, "run_times": {"this_property": ["HSE06 single point with band energies, 2 runs (10 atoms, 3×3×3 k-mesh): 8 s (bands at 1 k-point) and 52 s (bands at 4 k-points) on 16 vCPUs.", "r²SCAN+rVV10 single point with independent-particle optics (10 atoms, 4×4×4 k-mesh, 106 bands, k·p interpolation between the k-points): 80 s on 4 vCPUs (Intel Xeon).", "r²SCAN+rVV10 single point with independent-particle optics (10 atoms, 4×4×4 k-mesh, 1 k-point for the optics, 23 empty bands): 42 s on 4 vCPUs (Intel Xeon).", "Together these used 24 vCPU-minutes."]}}